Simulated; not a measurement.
{"material": "amorphous Zr₅₈Bi₁₉Ti₁₆Hf₇ oxide", "nominal_atomic_percent": {"Bi": 6.54, "Hf": 2.41, "O": 65.58, "Ti": 5.51, "Zr": 19.97}, "how_its_cells_were_made": "The learned potential PET-MAD-S 1.6 cooled 6 melts of about 100 atoms (starting temperature 3500 to 4300 K) at 77 to 260 K/ps, with its pressure corrected to DFT's, to 45% of their starting temperature, and then to 300 K in a few ps. VASP, in r²SCAN+rVV10 without spin, then relaxed each glass's atoms and volume at 0 K. Springs kept the hot anions from pairing. So fast a quench leaves more disorder than a real glass has, and the composition may really crystallise or unmix.", "cell": "Number 3 of 6. One cell's values scatter about the glass's.", "atoms_in_the_cell": {"Bi": 8, "Hf": 2, "O": 66, "Ti": 5, "Zr": 20}, "structure": {"method": "A learned potential's quench, last relaxed in r²SCAN+rVV10 by our DFT code.", "cubic_cell_side_angstrom": 11.162, "positions_angstrom": {"Bi": [[8.84, 8.58, 1.34], [8.74, 5.92, 4.41], [1.51, 3.71, 8.43], [0.8, 0.4, 6.51], [1.05, 6.48, 5.53], [5.93, 9.42, 10.08], [6.48, 1.14, 4.13], [10.29, 0.56, 9.93]], "Hf": [[10.38, 6.05, 8.56], [4.0, 1.32, 6.85]], "O": [[8.76, 7.21, 8.2], [8.71, 2.2, 0.13], [3.92, 0.76, 0.31], [4.38, 8.62, 0.46], [10.52, 3.78, 1.66], [4.66, 6.17, 10.27], [1.6, 5.56, 1.01], [6.24, 10.36, 1.08], [5.57, 7.82, 5.24], [5.59, 7.98, 8.25], [10.87, 10.15, 8.46], [3.93, 3.45, 1.85], [9.83, 6.79, 1.81], [4.62, 0.46, 3.15], [3.09, 11.05, 5.55], [0.19, 7.76, 7.86], [2.55, 7.88, 9.53], [0.96, 1.95, 10.02], [0.72, 0.67, 4.31], [6.51, 2.73, 8.7], [0.19, 4.68, 9.81], [1.62, 10.6, 10.51], [9.69, 4.1, 4.93], [7.12, 8.33, 3.23], [3.8, 6.3, 2.12], [1.78, 2.77, 3.06], [6.65, 6.27, 1.76], [8.21, 10.18, 7.57], [7.99, 8.0, 5.96], [0.8, 4.98, 3.97], [2.06, 2.28, 5.67], [8.66, 5.16, 10.89], [7.44, 1.87, 6.16], [4.09, 8.78, 3.27], [3.31, 5.11, 4.59], [4.25, 3.23, 7.31], [6.25, 1.87, 1.39], [7.47, 0.12, 10.06], [9.83, 1.94, 3.52], [6.01, 3.93, 10.92], [10.57, 9.52, 2.7], [5.05, 5.65, 7.12], [7.3, 7.97, 10.7], [2.96, 5.23, 8.59], [1.57, 8.36, 0.74], [10.61, 2.16, 6.29], [7.7, 5.11, 6.19], [3.08, 8.12, 6.55], [0.44, 5.14, 7.06], [10.51, 10.06, 5.64], [9.2, 4.38, 8.25], [2.71, 0.86, 8.31], [2.35, 10.86, 2.41], [10.39, 9.61, 11.11], [3.69, 2.89, 10.09], [10.77, 7.09, 10.3], [8.65, 0.34, 1.97], [10.2, 7.05, 5.5], [5.99, 5.25, 4.19], [8.14, 10.6, 4.51], [5.75, 10.46, 5.23], [4.68, 2.24, 4.97], [11.15, 0.91, 1.22], [6.83, 5.32, 8.96], [5.36, 0.29, 7.77], [8.97, 1.91, 8.49]], "Ti": [[4.75, 2.64, 0.54], [2.52, 1.03, 10.11], [7.08, 9.11, 4.84], [7.37, 0.65, 0.72], [9.89, 2.09, 1.64]], "Zr": [[4.24, 10.28, 1.7], [3.08, 7.03, 0.31], [8.87, 3.25, 6.61], [10.68, 5.47, 0.56], [4.8, 4.34, 5.5], [6.97, 6.67, 7.34], [8.06, 3.5, 9.74], [0.66, 8.72, 9.72], [6.72, 6.02, 11.02], [5.46, 6.91, 3.21], [7.29, 0.72, 7.97], [2.48, 4.71, 2.66], [9.97, 11.03, 3.84], [3.76, 7.09, 8.13], [4.95, 4.23, 9.0], [0.8, 10.11, 1.34], [2.8, 1.22, 3.85], [4.08, 9.23, 5.2], [0.26, 2.99, 4.51], [9.67, 8.86, 7.06]]}}, "density": {"method": "The volume that VASP's r²SCAN+rVV10 gave after the learned potential's quench.", "known_error": "It was 4% from the measured density (root mean square) in 45 oxide glasses and dense films.", "g_per_cm3": 6.15}, "thermal_conductivity": {"method": "Calculated by the harmonic theory of Allen and Feldman, in r²SCAN+rVV10 without spin, by our plane-wave PAW DFT code. That relaxed the cell's atoms again at its volume, to 0.003 eV/Å, and found its force constants by perturbation theory, at 500 eV and Γ. They were interpolated to 4×4×4 wavevectors, with the long-ranged forces of the Born charges. A mode's diffusivity sums its couplings to the others by the heat flux, and we gave that sum's delta function a Gaussian's standard deviation of 1 meV, which is four spacings of the lower half of the modes. The modes have Bose–Einstein statistics, and the structure is frozen at every temperature. Anharmonicity, the long free paths of sound waves, any electrons' heat and a film's interfaces are left out.", "known_error": "It usually reads low, and it failed its check on films. For about 55 bulk oxide glasses at room temperature, it gave a median 0.8 of the measured value, and 0.65 to 1.1 for eight in ten. About a quarter of those were measured as diffusivities, which we multiplied by our own heat capacities. For 19 oxide and nitride films the median was 0.8 too, but that range was 0.5 to 1.6, and it predicted the changes between one laboratory's films no better than assuming none. In–Zn and In–Ga–Zn oxides read 0.45 to 0.75, and no oxide of Hf or Zr could be checked. Other temperatures are nearly unchecked, and the cold values can be much lower still, as Si₃N₄'s was at 100 K.", "at_300_k_w_per_m_k": 0.845, "along_x_y_and_z_at_300_k_w_per_m_k": [0.847, 0.855, 0.832], "by_temperature_w_per_m_k": {"100 K": 0.409, "150 K": 0.579, "200 K": 0.701, "250 K": 0.785, "300 K": 0.845, "400 K": 0.918, "500 K": 0.958, "600 K": 0.982}}, "dielectric_response": {"method": "Perturbation theory in r²SCAN+rVV10 by our DFT code, on a shifted 2×2×2 mesh, with the ions' part from the harmonic modes at Γ. One soft mode can dominate that part in a cell.", "known_error": "These weren't themselves checked against measurements. In 356 oxide cells both constants were a median 2% above those of a method in VASP, whose static constant erred by about 25% against measured oxides. That one was 1.6 to 1.8 times too high for five of nine films with much La or Zr, and only 0.4 to 0.6 of the four highest measured constants, those of Nb₂O₅, SrTa₂O₆, LaLuO₃ and a bismuth borate.", "electronic_dielectric_constant": 4.78, "static_dielectric_constant": 26.0, "mean_born_charges_e": {"Bi": 4.28, "Hf": 5.0, "O": -2.62, "Ti": 4.58, "Zr": 5.29}}, "notes_on_the_results": {"remarks": ["2 of the 6 melts showed Bragg peaks at first, and ended amorphous only when cooled again, faster."]}, "run_times": ["r²SCAN+rVV10 relaxation, perturbation theory with a field and Allen–Feldman sums in our DFT code (101 atoms): 652 s on 16 vCPUs (AMD EPYC)."]}